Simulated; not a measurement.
{"formula": "Ca2AlRuO6", "space_group": "C2/m", "property": "orbital make-up of the electronic states", "method": {"name": "r²SCAN, with Löwdin's projections of the states", "program": "our DFT code", "known_error": "In our tests on 61 crystals, our DFT code and VASP agreed within 0.05 eV on a centre and 1 point on a share nine times in ten, but another choice of orbitals often changes a share by 10 to 60% of itself, and typically moves a centre by 0.1 eV, or by 0.3 for an early metal's d and 0.7 for a metal's p."}, "notes": ["Our DFT code projects the states on free atoms' orbitals, made orthogonal by Löwdin's method, and our own script averages over energy, so counts and shares are approximate.", "A shell's centre is the mean energy of the middle 80% of its filled states, over all its element's atoms, and its marks are the means around their 10% and 90% points. Its count includes its share of the bonds, so a formally empty shell has one too.", "What a shell has below the lowest energy that is counted, as in the 2s bands of N, O and F, is left out, so its count can be short.", "Energies are from the valence-band top, and states are counted down to −12 eV. A shell may have gaps between its marks, so its centre is a mean and needn't be a level. Weight in a distant band can pull a mark far out, and the centre too.", "The shares of the highest filled and the lowest empty state are means over any states that are degenerate with them. Those within 0.3 eV can differ, since a flatter band nearby can outweigh that state.", "The rest of the states lies in shells that aren't named, such as most elements' outer s, or in no orbital, as between the atoms. Most metals' empty p shells aren't projected on, so their neighbours' counts and shares take in part of that weight.", "The empty d shell of Ca is projected on for the shares, and not for the counts.", "The d shell of Ca is wide enough to take in part of the neighbours' states, so its weight in the filled states can be too high.", "The remaining notes are on the crystal's structure and ground state.", "r²SCAN can choose the wrong magnetic order, or give one to a crystal that really has none."], "caution": "The crystal's structure or ground state is in some doubt; see the notes after the results.", "values": {"filled_shells": {"Al 3p": {"electrons_per_atom": 0.6, "centre_eV": -4.86, "lower_mark_eV": -6.4, "upper_mark_eV": -2.2}, "Ru 4d": {"electrons_per_atom": 5.6, "centre_eV": -4.38, "lower_mark_eV": -6.5, "upper_mark_eV": -0.3}, "O 2p": {"electrons_per_atom": 5.1, "centre_eV": -3.01, "lower_mark_eV": -5.9, "upper_mark_eV": -1.0}}, "shares_within_0.3_eV_of_the_valence_band_top_percent": {"O 2p": 58, "Ru 4d": 36, "Ca 3d": 2, "the rest": 3}, "shares_within_0.3_eV_of_the_conduction_band_bottom_percent": {"Ru 4d": 62, "O 2p": 33, "Ca 3d": 2, "Al 3p": 1, "the rest": 3}, "shares_of_the_highest_filled_state_percent": {"O 2p": 60, "Ru 4d": 35, "Ca 3d": 2, "the rest": 2}, "shares_of_the_lowest_empty_state_percent": {"Ru 4d": 63, "O 2p": 31, "Ca 3d": 3, "the rest": 3}}, "structure": {"cell": {"a": 9.217, "b": 5.326, "c": 5.368, "beta": 125.58}, "sites": [["Ca", "4i", 0.2506, 0, 0.76], ["Al", "2a", 0, 0, 0], ["Ru", "2d", 0, 0.5, 0.5], ["O", "4i", 0.2467, 0, 0.3251], ["O", "8j", 0.0424, 0.2467, 0.7958]], "relaxed_in": "r²SCAN", "starting_structure": "a calculated one from the Alexandria database"}, "ground_state": {"method": "r²SCAN", "program": "our DFT code", "energy_above_hull_meV_per_atom": 0, "magnetic_order": "antiferromagnetic"}, "notes_on_the_results": {"notes": ["The remaining notes are on the crystal's structure and ground state.", "In rougher runs, whose k-points may differ, another magnetic order has nearly the lowest one's energy, and a gap in r²SCAN that is about 0.4 eV narrower.", "Without a U, the gap in r²SCAN of a compound with moments on an open d shell can be several times too narrow.", "The ground state leaves out spin–orbit coupling, which is strong on Ru, and can change or remove the moments, and with them the order and any gap."]}, "run_times": {"this_property": ["Our DFT code, r²SCAN single point with density of states, 2 runs (40 atoms, 4×4×4 k-mesh, 9×9×9 k-mesh for the density of states, spin-polarised): 6.8 to 7.0 min each on 16 vCPUs (AMD EPYC).", "Of these, the runs added for the analysis of the shells (methods run: r²SCAN) used 1.9 vCPU-hours.", "Of these, the runs added for the analysis of the band edges (methods run: r²SCAN) used 1.8 vCPU-hours.", "A calculation may also rest on runs that weren't added for it."]}}